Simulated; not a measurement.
{"formula": "Rh2CrSb", "space_group": "I4/mmm", "property": "relaxed structure and formation energy", "method": {"name": "r²SCAN", "program": "dft", "known_error": "On magnetic metals in our tests, it missed measured formation enthalpies by 0.08 eV per atom and volumes by 2% on average. Its competing phases and elements may have used any of our builds. Put on one zero, their energies agreed within 0.13 meV per atom in nine of ten, but about one magnetic run in fifty ended in another state."}, "notes": ["A learned potential took the relaxation's first steps, and DFT finished it. No distortion of lower symmetry was looked for, except any that an order of spins or orbitals brings, so the crystal may be unstable against one.", "The values with spin–orbit coupling rest on a further run, with no atom moved and the spins started along c. All the others leave it out.", "The hull is built from a list of measured and predicted phases of these elements, in the same method. Most of those were relaxed by a learned potential and then loosely by DFT, which in a few left the potential's cell as it was.", "In our tests the cohesive energies of 22 transition metals missed by 0.4 eV per atom on average, and a compound carries its elements' errors in proportion.", "The states at the Fermi level are averaged over about 0.1 eV.", "Our list of phases has no other structure of this formula, so none was compared.", "r²SCAN puts the magnetic metals Cr, Fe and Co too low in energy beside many of their compounds, so one that has been made can seem unstable, most of all where that element is among its competing phases. In our tests, the formation energies of CoSb, Co₂P, Zr₂Co, HfCo₂, FeGe, FeSi and Cr₃Si lay about 0.1 to 0.2 eV per atom above measured ones, but those of Pt's alloys with Cr or Fe (CrPt₃, FePt, FePt₃ and Fe₃Pt) lay about as far below.", "r²SCAN can give a metal moments that are too large, or that the real one lacks, and can choose the wrong order."], "values": {"formation_energy_eV_per_atom": -0.363, "energy_above_hull_meV_per_atom": 0, "cohesive_energy_eV_per_atom": 4.59, "band_gap_eV": 0.0, "states_at_fermi_level_per_eV_per_atom": 0.56, "unenhanced_sommerfeld_coefficient_mJ_per_K2_per_mol_of_atoms": 1.31, "density_g_per_cm3": 10.34, "volume_Å3_per_atom": 15.24, "magnetic_order": "antiferromagnetic", "kind_of_order_is_decided_in_this_method": true, "net_moment_μB_per_formula_unit": 0.0, "formation_energy_with_spin_orbit_eV_per_atom": -0.356, "band_gap_with_spin_orbit_eV": 0.0, "states_at_fermi_level_with_spin_orbit_per_eV_per_atom": 0.55, "dimensions_of_bonding": 3, "is_polar": false, "nearest_neighbours_Å": {"Rh–Cr": 2.74, "Rh–Sb": 2.74}, "neighbours": {"Rh": "4 Cr at 2.74 Å, 4 Sb at 2.74 Å and 4 Rh at 2.90 Å [cuboctahedron]", "Cr": "8 Rh at 2.74 Å and 4 Sb at 2.90 Å [cuboctahedron]", "Sb": "8 Rh at 2.74 Å and 4 Cr at 2.90 Å [cuboctahedron]"}, "lowest_mixture_of_other_formulas": [{"formula": "CrRh", "space_group": "P4/mmm", "share_of_atoms": 0.5, "formation_energy_eV_per_atom": -0.15, "structure_is_by_analogy": true}, {"formula": "RhSb", "space_group": "Pnma", "share_of_atoms": 0.5, "formation_energy_eV_per_atom": -0.524, "structure_is_from": "the Materials Project"}], "energy_above_that_mixture_meV_per_atom": -26}, "structure": {"cell": {"a": 4.101, "c": 7.251}, "sites": [["Rh", "4d", 0, 0.5, 0.25], ["Cr", "2a", 0, 0, 0], ["Sb", "2b", 0, 0, 0.5]], "relaxed_in": "r²SCAN", "before_relaxation": {"source": "a calculated one from the Alexandria database", "space_group": "I4/mmm", "cell": {"a": 4.098, "c": 7.362}, "sites": [["Rh", "4d", 0, 0.5, 0.25], ["Cr", "2a", 0, 0, 0], ["Sb", "2b", 0, 0, 0.5]]}}, "notes_on_the_results": {"notes": ["The formation energy is relative to fcc Rh, antiferromagnetic bcc Cr and rhombohedral Sb."]}, "run_times": {"relaxation_and_ground_state": ["The learned potential PET-OMat, first guess at the structure, which DFT may not use (4 atoms): 8 s on 4 vCPUs (AMD EPYC).", "r²SCAN single point, 7 runs (spin-polarised): from 6 s (4 atoms, 144 k-points) to 28 s (8 atoms, 720 k-points) on 4 vCPUs (AMD EPYC), summing to 87 s.", "r²SCAN single point, 4 runs (spin-polarised, light settings): from 9 s (16 atoms, 200 k-points) to 16 s (16 atoms, 216 k-points) on 16 vCPUs (AMD EPYC), summing to 47 s.", "r²SCAN relaxation (4 atoms, 600 k-points, spin-polarised, 7 steps): 16 s on 4 vCPUs (AMD EPYC).", "r²SCAN relaxation, 4 runs (spin-polarised): from 12 s (4 atoms, 3,456 k-points, 5 steps) to 17 s (8 atoms, 720 k-points, 4 steps) on 16 vCPUs (AMD EPYC), summing to 61 s.", "r²SCAN single point with band energies (8 atoms, 720 k-points, bands at 186 k-points, spin-polarised): 15 s on 16 vCPUs (AMD EPYC).", "r²SCAN single point with density of states (8 atoms, 144 k-points, 1,152-point k-mesh for the density of states, spin-polarised): 13 s on 16 vCPUs (AMD EPYC).", "r²SCAN+SOC single point with density of states (8 atoms, 144 k-points, 1,152-point k-mesh for the density of states): 32 s on 16 vCPUs (AMD EPYC).", "Together these used 52 vCPU-minutes."]}}